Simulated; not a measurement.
{"series": "Impurities in place of O at interface 1, in a stack of amorphous SiO₂ between Pt(111) electrodes, by the element", "what_changes": "the element", "about": "These values are gathered from the members' own records, and the series may have further members that aren't given here. A pair of members is compared in the methods that have both. The methods disagree on it if two put it in opposite orders, each by more than any stated margin, and it's otherwise too close to tell if one is within that margin. Signs are counted likewise. A percentage is null where the mean size is within the margin. Agreement between methods doesn't show that they're right.", "quantities": [{"quantity": "the formation energy at the electrode's Fermi level, with atoms from their elements, in eV", "methods_and_checks": ["Plane-wave PAW DFT, with waves that fade out about a cutoff of 510 eV and end at 561, a shifted 2×2×1 k-mesh and 0.2 eV of Gaussian smearing, extrapolated to none. The meta-GGA r²SCAN relaxed all the atoms, and so did the screened hybrid HSE06 for a defect that was put over 3.5 Å into the oxide. The other values, with the meta-GGA LAK's and the GGA PBEsol's, are single points on r²SCAN's structures. Each functional's last run had a search for lower electronic states, and a free spin unless a note says otherwise. A hybrid gives the oxide the widest gap of these, and is the least suited to the metal. Against 10 measured barriers for electrons, in stacks with stoichiometric interfaces, HSE06 was 1.34 eV off on average (42% of their size), mostly too low. That failed our check, as it did no better between like cases than predicting no change. Against 8 measured barriers for electrons, in stacks with oxidised interfaces, HSE06 was 0.80 eV off on average (25% of their size), mostly too low. That failed our check, as it did no better between like cases than predicting no change. A defect's shift of the barrier had the measured sign in 9 of 9 cases in HSE06, as a median over sites, though 7 of those medians were under 0.1 eV. No formation energy or size of a shift was checked. The cell is neutral, so any charge on the defect comes from the electrodes, whose Fermi level sets it. Every value is for this cell's 9.9 × 10¹³ defects per cm², with no correction to a lone defect. Inside the oxide that density favours smaller charges, lowers a positive defect's levels and raises a negative one's. No value has vibrations or temperature. The site lies 1.5 Å from the electrode's outer plane at interface 1, where O137 had two Pt and one Si."], "members": [{"member": "F", "note": "In r²SCAN the bonding also changed over 5 Å from the defect (Pt2–O132, Pt13–O132 and Pt5–O186), which is particular to this model, and the bands' shifts include that dipole. Atoms there moved by up to 1.1 Å, so in another cell the energy could differ by half an eV or more. With a free spin HSE06 makes a false magnet of this electrode (0.54 μB on its average atom), so its values here have no spin. With a free spin LAK makes a false magnet of this electrode (0.50 μB on its average atom), so its values here have no spin.", "HSE06": -1.58, "LAK": -1.44, "r²SCAN": -1.46, "PBEsol": -1.24}, {"member": "N", "note": "The defect's forces on r²SCAN's structure reach 0.8 eV/Å in HSE06, so a relaxation of its own would lower that energy. With a free spin HSE06 makes a false magnet of this electrode (0.54 μB on its average atom), so its values here have no spin. With a free spin LAK makes a false magnet of this electrode (0.50 μB on its average atom), so its values here have no spin.", "HSE06": 1.81, "LAK": 1.99, "r²SCAN": 1.89, "PBEsol": 1.63}], "agreement": {"margin": 0.05, "all methods": {"on_each_member's_sign": {"agree": 2, "disagree": 0}, "on_each_pair's_order": {"agree": 1, "disagree": 0}}, "LAK against HSE06": {"on_each_member's_sign": {"agree": 2, "disagree": 0}, "on_each_pair's_order": {"agree": 1, "disagree": 0}, "mean_difference": 0.16, "mean_absolute_difference_as_percent_of_the_mean_size": 9.4, "mean_absolute_difference_in_changes_between_members_as_percent_of_their_mean_size": 1.2}, "r²SCAN against HSE06": {"on_each_member's_sign": {"agree": 2, "disagree": 0}, "on_each_pair's_order": {"agree": 1, "disagree": 0}, "mean_difference": 0.1, "mean_absolute_difference_as_percent_of_the_mean_size": 5.9, "mean_absolute_difference_in_changes_between_members_as_percent_of_their_mean_size": 1.2}, "PBEsol against HSE06": {"on_each_member's_sign": {"agree": 2, "disagree": 0}, "on_each_pair's_order": {"agree": 1, "disagree": 0}, "mean_difference": 0.08, "mean_absolute_difference_as_percent_of_the_mean_size": 15.3, "mean_absolute_difference_in_changes_between_members_as_percent_of_their_mean_size": 15.3}}}, {"quantity": "the shift of the electron barrier at the nearer interface, in eV", "methods_and_checks": ["Plane-wave PAW DFT, with waves that fade out about a cutoff of 510 eV and end at 561, a shifted 2×2×1 k-mesh and 0.2 eV of Gaussian smearing, extrapolated to none. The meta-GGA r²SCAN relaxed all the atoms, and so did the screened hybrid HSE06 for a defect that was put over 3.5 Å into the oxide. The other values, with the meta-GGA LAK's and the GGA PBEsol's, are single points on r²SCAN's structures. Each functional's last run had a search for lower electronic states, and a free spin unless a note says otherwise. A hybrid gives the oxide the widest gap of these, and is the least suited to the metal. Against 10 measured barriers for electrons, in stacks with stoichiometric interfaces, HSE06 was 1.34 eV off on average (42% of their size), mostly too low. That failed our check, as it did no better between like cases than predicting no change. Against 8 measured barriers for electrons, in stacks with oxidised interfaces, HSE06 was 0.80 eV off on average (25% of their size), mostly too low. That failed our check, as it did no better between like cases than predicting no change. A defect's shift of the barrier had the measured sign in 9 of 9 cases in HSE06, as a median over sites, though 7 of those medians were under 0.1 eV. No formation energy or size of a shift was checked. The cell is neutral, so any charge on the defect comes from the electrodes, whose Fermi level sets it. Every value is for this cell's 9.9 × 10¹³ defects per cm², with no correction to a lone defect. Inside the oxide that density favours smaller charges, lowers a positive defect's levels and raises a negative one's. No value has vibrations or temperature. The site lies 1.5 Å from the electrode's outer plane at interface 1, where O137 had two Pt and one Si."], "members": [{"member": "F", "note": "In r²SCAN the bonding also changed over 5 Å from the defect (Pt2–O132, Pt13–O132 and Pt5–O186), which is particular to this model, and the bands' shifts include that dipole. Atoms there moved by up to 1.1 Å, so in another cell the energy could differ by half an eV or more. With a free spin HSE06 makes a false magnet of this electrode (0.54 μB on its average atom), so its values here have no spin. With a free spin LAK makes a false magnet of this electrode (0.50 μB on its average atom), so its values here have no spin.", "HSE06": -0.19, "LAK": -0.18, "r²SCAN": -0.17, "PBEsol": -0.13}, {"member": "N", "note": "The defect's forces on r²SCAN's structure reach 0.8 eV/Å in HSE06, so a relaxation of its own would lower that energy. With a free spin HSE06 makes a false magnet of this electrode (0.54 μB on its average atom), so its values here have no spin. With a free spin LAK makes a false magnet of this electrode (0.50 μB on its average atom), so its values here have no spin.", "HSE06": -0.15, "LAK": -0.15, "r²SCAN": -0.14, "PBEsol": -0.13}], "agreement": {"margin": 0.02, "all methods": {"on_each_member's_sign": {"agree": 2, "disagree": 0}, "on_each_pair's_order": {"agree": 0, "disagree": 0, "too_close_to_tell": 1}}, "LAK against HSE06": {"on_each_member's_sign": {"agree": 2, "disagree": 0}, "on_each_pair's_order": {"agree": 1, "disagree": 0}, "mean_difference": 0.005, "mean_absolute_difference_as_percent_of_the_mean_size": 2.9, "mean_absolute_difference_in_changes_between_members_as_percent_of_their_mean_size": 25.0}, "r²SCAN against HSE06": {"on_each_member's_sign": {"agree": 2, "disagree": 0}, "on_each_pair's_order": {"agree": 1, "disagree": 0}, "mean_difference": 0.015, "mean_absolute_difference_as_percent_of_the_mean_size": 8.8, "mean_absolute_difference_in_changes_between_members_as_percent_of_their_mean_size": 25.0}, "PBEsol against HSE06": {"on_each_member's_sign": {"agree": 2, "disagree": 0}, "on_each_pair's_order": {"agree": 0, "disagree": 0, "too_close_to_tell": 1}, "mean_difference": 0.04, "mean_absolute_difference_as_percent_of_the_mean_size": 23.5, "mean_absolute_difference_in_changes_between_members_as_percent_of_their_mean_size": 100.0}}}]}